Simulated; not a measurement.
{"formula": "Ba4Sb2SiSe11", "space_group": "Cmc2_1", "property": "effective masses", "method": {"name": "r²SCAN+rVV10 without spin–orbit coupling or phonons, as the bare bands' conductivity masses, averaged over each edge's carriers at 300 K", "program": "The DFT code and BoltzTraP2 26.3.1", "known_error": "In our tests against HSE06 with spin–orbit coupling, r²SCAN's mean masses were 8% off for the electrons of 12 semiconductors and 13% off for the holes of nine, which were mostly too light."}, "notes": ["A carrier's mass is the harmonic mean over directions.", "The distance to the next band is the least at one k-point, among the states within 0.1 eV of the edge.", "Coordinates of k are in the reciprocal axes of the conventional cell.", "The remaining notes are on the crystal's structure and ground state.", "The gap in r²SCAN+rVV10 is typically 20 to 30% too narrow, by our tests."], "structure": {"cell": {"a": 9.426, "b": 25.614, "c": 8.781}, "sites": [["Ba", "8b", 0.2456, 0.0384, 0], ["Ba", "8b", 0.247, 0.2904, 0.2633], ["Sb", "4a", 0, 0.1489, 0.3315], ["Sb", "4a", 0, 0.3551, 0.8311], ["Si", "4a", 0, 0.4206, 0.1725], ["Se", "4a", 0, 0.0299, 0.2838], ["Se", "4a", 0, 0.0538, 0.6553], ["Se", "4a", 0, 0.1162, 0.8557], ["Se", "4a", 0, 0.2335, 0.4911], ["Se", "4a", 0, 0.268, 0.9726], ["Se", "4a", 0, 0.3753, 0.3922], ["Se", "4a", 0, 0.4941, 0.7445], ["Se", "8b", 0.191, 0.4003, 0.0245], ["Se", "8b", 0.2179, 0.164, 0.1578]], "relaxed_in": "r²SCAN+rVV10", "starting_structure": "a calculated one from the Materials Project"}, "values": {"electron_mass_mₑ": 0.66, "electron_masses_by_direction_mₑ": {"along b": 0.57, "along a": 0.64, "along c": 0.81}, "electron_density_of_states_mass_mₑ": 1.3, "effective_density_of_conduction_states_at_300_K_per_cm3": 3.6e+19, "conduction_bottom_at": "near k = (0, 0, 0.47)", "distance_to_the_next_conduction_band_eV": 0.0, "hole_mass_mₑ": 1.0, "hole_masses_by_direction_mₑ": {"along a": 0.5, "along c": 1.2, "along b": 10}, "hole_density_of_states_mass_mₑ": 1.4, "effective_density_of_valence_states_at_300_K_per_cm3": 4.1e+19, "valence_top_at": "Γ", "distance_to_the_next_valence_band_eV": 0.02}, "ground_state": {"method": "r²SCAN+rVV10", "program": "dft", "energy_above_hull_meV_per_atom": 0, "magnetic_order": "none"}, "run_times": {"this_property": ["r²SCAN+rVV10 single point with band energies, 6 runs (36 atoms, 15 k-points): from 41 s (bands at 18 k-points) to 7.6 min (bands at 320 k-points) on 16 vCPUs (AMD EPYC), summing to 26 min.", "BoltzTraP2, band interpolation and Boltzmann transport (36 atoms, 7 bands, 528 irreducible k-points): 9 s on 4 vCPUs (AMD EPYC).", "Together these used 7.0 vCPU-hours."]}}